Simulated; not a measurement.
{"formula": "Ba2Ag(PO4)2", "space_group": "C2/m", "property": "electronic permittivity and Born charges", "method": {"name": "HSE06 perturbation theory, with the ions held, on the structure from r²SCAN, in its magnetic order and averaged over that order's domains", "program": "dft", "known_error": "In our tests of HSE06 on 15 magnetic insulators, beside four in which it gave no value or didn't finish, the electronic permittivity was typically 6% from the measured one, and no crystal's mean error was much over 10%, except in two compounds of Eu, whose values were 20 and 51% too high, but no tested crystal had a moment on a 4d or 5d metal."}, "notes": ["The indices and the reflectance, at normal incidence, hold well below the gap and above the vibrations, and the polarisability is by Clausius and Mossotti's relation. A single permittivity is a mean over directions, and the single index and the reflectance follow from the mean electronic permittivity. The principal indices are listed lowest first, and the birefringence is their spread.", "Tensors have x along a and y in the plane of a and b, and a Born tensor is that of the atom at its site's listed position, with a row for each direction of the field. An element's sites are numbered in the structure's order.", "The structure's stability wasn't tested in HSE06.", "The remaining notes are on the crystal's structure and ground state.", "r²SCAN can choose the wrong magnetic order, or give one to a crystal that really has none."], "caution": "Some of these results are doubtful; see the notes after them.", "values": {"electronic_permittivity": 3.05, "refractive_index": 1.75, "principal_refractive_indices": [1.601, 1.758, 1.874], "birefringence": 0.273, "reflectance_below_the_gap": 0.074, "electronic_polarisability_Å3_per_formula_unit": 21.1, "electronic_permittivity_tensor": [[2.96, 0, 0.23], [0, 3.51, 0], [0.23, 0, 2.7]], "born_charges_e": [{"site": "Ag", "mean": 2.0, "tensor": [[2.09, 0, 0.58], [0, 3.03, 0], [0.71, 0, 0.89]]}, {"site": "Ba", "mean": 2.67, "tensor": [[2.88, 0, -0.07], [0, 2.3, 0], [-0.05, 0, 2.84]]}, {"site": "P", "mean": 3.53, "tensor": [[2.56, 0, 0.66], [0, 4.54, 0], [-0.34, 0, 3.49]]}, {"site": "O1", "mean": -1.84, "tensor": [[-1.77, 0, -0.64], [0, -1.86, 0], [-0.33, 0, -1.89]]}, {"site": "O2", "mean": -1.68, "tensor": [[-2.1, 0, 0.15], [0, -1.13, 0], [0.45, 0, -1.82]]}, {"site": "O3", "mean": -1.84, "tensor": [[-1.31, -0.3, -0.2], [-0.26, -2.68, -0.75], [-0.04, -0.54, -1.54]]}]}, "structure": {"cell": {"a": 12.289, "b": 5.302, "c": 6.878, "beta": 104.54}, "sites": [["Ag", "2a", 0, 0, 0], ["Ba", "4i", 0.3281, 0, 0.2878], ["P", "4i", 0.3589, 0, 0.7936], ["O", "4i", 0.242, 0, 0.6457], ["O", "4i", 0.4514, 0, 0.6829], ["O", "8j", 0.1348, 0.2649, 0.067]], "relaxed_in": "r²SCAN", "starting_structure": "a calculated one, made by putting other elements into a structure from the Materials Project or the Crystallography Open Database and relaxing it with the learned potential PET-OMat"}, "ground_state": {"method": "r²SCAN", "program": "dft", "energy_above_hull_meV_per_atom": 0, "magnetic_order": "antiferromagnetic"}, "notes_on_the_results": {"notes": ["Where the gap without exact exchange is narrow or closed, as it is here, HSE06's electronic permittivity can be far off.", "The remaining notes are on the crystal's structure and ground state.", "Without a U, the gap in r²SCAN of a compound with moments on an open d shell can be several times too narrow."]}, "run_times": {"this_property": ["HSE06 single point (26 atoms, 24 k-points, spin-polarised): 52 s on 16 vCPUs (Intel Xeon).", "HSE06 DFPT permittivity and Born charges with their ground state (26 atoms, 24 k-points, further k-points of its own for the field's response, spin-polarised): 19 min on 32 vCPUs (Intel Xeon).", "Together these used 11 vCPU-hours."]}}